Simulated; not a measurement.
{"formula": "Au7Zn2Ga2", "space_group": "Imm2", "property": "optical response and colour of a metal", "method": {"name": "r²SCAN", "program": "dft", "known_error": "In our tests on 21 metals, its reflectance near 633 nm missed the measured one by 4 percentage points in the median, but by 19 to 28 in copper, TiN and AuAl₂, and in an earlier test by 38 in VN."}, "notes": ["The spectrum is that of independent particles, without local fields or spin–orbit coupling. The free electrons' damping isn't calculated, but taken as 0.1 eV. The transitions between bands are smeared by 0.1 eV, and their lifetimes, which would smooth peaks and dips, are left out.", "A reflectance is a flat surface's at normal incidence, and the colour is that of its mirror reflection in daylight. They and ε are means over polarisations. The film is free-standing and has that mean ε, and the sunlight is AM1.5G. The sphere is far smaller than the wavelength, and a value for a range is a mean over photon energy.", "r²SCAN puts the filled d bands of Au too high, so any transitions from them begin too low, in a true metal by some tenths of an eV.", "The lowest plasmon is taken as the first energy at which ε₁ rises through zero with an ε₂ under 2, or under 5 if that zero is sharp."], "values": {"unscreened_plasma_energy_of_free_electrons_eV": 6.61, "least_unscreened_plasma_energy_over_polarisations_eV": 5.63, "polarisation_of_plasmon_and_onset": "along a", "lowest_plasmon_eV": null, "interband_onset_eV": null, "reflectance_percent": {"450 nm": 69, "550 nm": 71, "633 nm": 76, "650 nm": 77}, "permittivity_at_633_nm": {"ε1": -17, "ε2": 15}, "interband_ε2": {"0.5 eV": 162, "0.75 eV": 58, "1 eV": 35, "1.25 eV": 26, "1.5 eV": 21, "2 eV": 14, "3 eV": 7.6, "5 eV": 4.5}, "plasmonic_quality_−ε1/ε2_at_633_nm": 1.1, "colour_CIELAB": {"L*": 88, "a*": 1, "b*": 2, "C*": 3}, "sunlight_absorbed_by_an_opaque_piece_percent": 22, "daylight_through_a_10_nm_film_percent": 25, "width_of_hyperbolic_range_eV": 0.0, "absorption_of_a_small_sphere_in_water_um2_per_um3": {"400 to 700 nm": 17, "700 to 1350 nm": 2.5}, "mean_interband_ε2_from_800_to_2500_nm": 48}, "structure": {"cell": {"a": 4.257, "b": 12.416, "c": 7.011}, "sites": [["Au", "2a", 0, 0, 0], ["Au", "4d", 0, 0.1391, 0.3291], ["Au", "4d", 0, 0.3399, 0.5437], ["Au", "4d", 0, 0.3642, 0.1151], ["Zn", "2a", 0, 0, 0.6223], ["Zn", "2b", 0, 0.5, 0.8056], ["Ga", "4d", 0, 0.1954, 0.8284]], "relaxed_in": "r²SCAN", "starting_structure": "a calculated one from the Alexandria database"}, "ground_state": {"method": "r²SCAN", "program": "dft", "energy_above_hull_meV_per_atom": 61, "magnetic_order": "none"}, "notes_on_the_results": {"notes": ["The free electrons' plasma energy is 6.61 eV (7.6 along a, 5.6 along b and 6.5 along c). The plasmon is given for light polarised along a, where the crystal conducts best. That polarisation's ε₁ first rises through zero at 11.09 eV, but with an ε₂ of 2.1 that is too damped to count as a plasmon. With such a loss a zero counts only if its width is under a fifth of its energy, and this one's width is 7.29 eV. That polarisation has no plasmon up to 22 eV.", "For light polarised along a, the ε₂ of the transitions between bands is already over 1 at 0.3 eV, the lowest energy that is looked at, so no onset is given.", "At 633 nm, depending on the polarisation, it reflects 78% along a, 79% along b and 69% along c, a contrast of 10 points.", "The absorption of a small sphere of it in water has no strong, clear peak between 0.5 and 5 eV, but rises to 90 μm² per μm³ by 5 eV. The sphere's plasmon needs ε₁ near −3.5 and a small ε₂.", "From 5.59 eV to 6.41 eV, ε₁ is negative for one polarisation and positive for another. But to count as hyperbolic it has to be larger in size than ε₂ in both, and no such range is 0.05 eV wide. Within that stretch it comes nearest at 5.96 eV, where ε is −0.11 + 4.7i along a, 0.29 + 4.6i along b and −0.28 + 4.5i along c."]}, "run_times": {"this_property": ["r²SCAN single point with independent-particle optics (11 atoms, 324 k-points, 162-point k-mesh for the optics, 150 bands, k·p interpolation between the k-points): 2.3 min on 4 vCPUs (Intel Xeon)."]}}